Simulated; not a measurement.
{"material": "amorphous Si₈₅B₁₅ oxynitride with 75% N", "family": "silicate glasses and oxynitrides", "design": {"base": "Si", "second": "B", "second_percent": 15, "third": null, "third_percent": 0, "fourth": null, "fourth_percent": 0, "nitrogen": 75}, "nominal_atomic_percent": {"B": 6.25, "N": 43.75, "O": 14.58, "Si": 35.42}, "method": "One cell of this glass, which learned potentials quenched from the melt and DFT then relaxed. One cell's values scatter about the glass's. Springs kept the hot anions from pairing. So fast a quench leaves more disorder than a real glass has, and the composition may really crystallise or unmix. VASP then calculated the cells in r²SCAN+rVV10 at one k-point, without spin. A cell counts as relaxed if no force is over 0.15 eV/Å. A learned potential proposes how the ions follow a strain or a field, and directions in which it slides are pinned. That can leave one cell's modulus a fifth too high. The moduli are Voigt's averages, an upper bound. Neighbours are counted within 1.32 times the cation's usual distance to its three nearest anions, and their means are over the cations. The mean bond length averages each kind of bond's median. The formation energy is from the elements' crystals and molecules, whose runs had their own cutoff and k-meshes, with no correction. The electrons' responses are plain r²SCAN's. The spectrum is of independent electrons on a finer mesh, with the empty bands raised by HSE06's shift. Tauc's line is fitted where α is 30,000 to 200,000 per cm, and no gap is given where it ends well below the cells' lowest transitions. The index is at 633 nm, from ε∞ in a finite field, with that spectrum's dispersion.", "check_against_measurements": {"summary": "Against measurements on dense films and bulk glasses of oxides and oxynitrides, this method's mean error, and its root-mean-square error in a change, were: density 1% low and 5% (45 cases); Young's modulus 18% low and 21% (29 cases); index 1% high and 3% (34 cases); dielectric constant κ 3% low and 37% (76 cases); Tauc gap 13% low and 23% (31 cases, and 1 with no value). Over amorphous materials of all sorts, they were 1% high and 2% for 50 bond lengths, and 1% high and 13% for 53 coordination numbers. No formation energy or thermal conductivity was compared.", "properties": {"density": {"bar": "met", "least_change_taken_as_resolved": "12%"}, "Young's modulus": {"bar": "missed, with an error in a change of 21% (23% among films), against a bar of 11% and 64% for predicting no change", "least_change_taken_as_resolved": "26%"}, "refractive index": {"bar": "missed, with an error in a change of 4.1% among films, against a bar of 3.5% and 19% for predicting no change", "least_change_taken_as_resolved": "7%"}, "dielectric constant κ": {"bar": "missed, with an error in a change of 37% (45% among films), against a bar of 15% and 90% for predicting no change", "least_change_taken_as_resolved": "45%"}, "Tauc gap": {"bar": "missed, with an error in a change of 23%, against a bar of 9% and 39% for predicting no change", "least_change_taken_as_resolved": "26%"}, "mean bond length": {"bar": "missed, with an error in a change of 2.7% among films, against a bar of 2% and 22% for predicting no change", "least_change_taken_as_resolved": "4%"}, "mean coordination number": {"bar": "missed, with an error in a change of 13% (15% among films), against a bar of 10% and 69% for predicting no change", "least_change_taken_as_resolved": "17%"}}}, "atoms_in_the_cell": {"B": 6, "N": 42, "O": 14, "Si": 34}, "density_g_per_cm3": 2.738, "youngs_modulus_gpa": 189.154, "mean_coordination": 3.85, "mean_bond_length_angstrom": 1.683, "formation_energy_ev_per_atom": -1.43, "bulk_modulus_gpa": 132.224, "shear_modulus_gpa": 74.967, "failures": [], "structure_from_the_learned_potential": {"cubic_cell_side_angstrom": 10.359, "positions_angstrom": {"B": [[8.852, 9.63, 9.346], [1.231, 2.016, 7.763], [7.904, 7.691, 5.192], [9.289, 1.728, 8.27], [10.238, 3.715, 6.747], [9.623, 6.726, 1.314]], "N": [[6.417, 4.431, 6.092], [0.284, 3.792, 2.124], [1.643, 1.583, 9.099], [3.611, 9.962, 10.334], [1.665, 9.447, 7.836], [2.625, 10.231, 5.121], [3.982, 3.729, 5.685], [1.972, 1.585, 6.658], [10.124, 9.329, 2.988], [0.216, 6.231, 0.289], [8.964, 8.675, 5.53], [7.787, 5.428, 8.655], [4.525, 6.323, 4.777], [0.945, 9.488, 0.289], [2.719, 9.834, 2.283], [6.055, 0.495, 9.539], [7.806, 6.833, 6.359], [7.047, 7.832, 4.071], [5.079, 3.945, 1.76], [2.142, 7.834, 3.82], [1.814, 2.458, 4.043], [10.159, 1.382, 1.894], [6.71, 9.405, 1.842], [8.29, 7.021, 0.823], [9.623, 0.339, 8.652], [8.041, 2.39, 8.533], [1.667, 4.342, 10.123], [5.519, 6.891, 2.135], [5.0, 1.117, 1.805], [2.977, 7.235, 0.764], [2.28, 6.776, 8.658], [5.994, 2.368, 4.149], [4.864, 8.974, 3.968], [7.307, 1.88, 1.826], [10.279, 2.589, 7.652], [8.914, 3.817, 0.422], [2.44, 2.062, 1.296], [10.013, 6.624, 2.672], [2.743, 7.429, 6.378], [6.089, 7.511, 10.174], [7.713, 0.211, 4.16], [8.404, 8.4, 8.674]], "O": [[5.848, 1.978, 7.046], [8.682, 2.919, 3.57], [8.772, 9.836, 0.373], [1.09, 4.052, 6.198], [4.14, 0.256, 7.634], [9.107, 4.416, 6.481], [0.01, 7.218, 7.279], [10.265, 0.707, 5.048], [4.708, 5.857, 7.457], [4.574, 8.339, 8.35], [6.237, 3.371, 9.589], [3.907, 2.923, 9.648], [4.465, 5.433, 10.091], [2.183, 5.248, 4.395]], "Si": [[1.486, 7.757, 7.516], [4.879, 3.925, 0.141], [2.813, 6.66, 4.858], [0.94, 0.012, 9.128], [2.527, 8.902, 0.804], [4.895, 5.194, 5.986], [2.298, 3.787, 5.106], [4.695, 6.779, 0.629], [1.87, 6.129, 10.161], [4.643, 9.858, 8.993], [7.746, 5.216, 6.859], [3.171, 9.29, 3.82], [1.47, 1.16, 5.075], [3.731, 7.073, 7.791], [1.187, 2.415, 2.406], [2.75, 0.054, 6.848], [0.566, 7.819, 3.188], [7.529, 1.801, 3.626], [6.525, 9.433, 3.565], [6.832, 7.754, 1.364], [9.114, 2.812, 1.905], [5.597, 2.583, 2.443], [7.906, 3.876, 9.439], [9.306, 9.922, 4.425], [5.562, 2.937, 5.727], [6.424, 1.895, 8.571], [0.156, 4.54, 0.63], [10.077, 10.113, 1.412], [7.641, 6.994, 9.547], [8.934, 7.925, 7.083], [5.418, 7.301, 3.775], [2.346, 2.778, 10.099], [6.416, 0.525, 1.008], [3.463, 0.707, 1.351]]}}, "structure_relaxed_by_dft": {"cubic_cell_side_angstrom": 10.357, "positions_angstrom": {"B": [[8.826, 9.643, 9.343], [1.229, 2.03, 7.779], [7.902, 7.685, 5.188], [9.291, 1.733, 8.275], [10.24, 3.718, 6.76], [9.61, 6.73, 1.296]], "N": [[6.418, 4.424, 6.072], [0.29, 3.791, 2.105], [1.625, 1.577, 9.112], [3.62, 9.943, 10.347], [1.669, 9.438, 7.843], [2.638, 10.242, 5.136], [3.98, 3.725, 5.684], [1.967, 1.586, 6.68], [10.111, 9.329, 2.995], [0.201, 6.228, 0.261], [8.971, 8.671, 5.53], [7.78, 5.429, 8.645], [4.521, 6.319, 4.776], [0.93, 9.48, 0.294], [2.722, 9.839, 2.293], [6.068, 0.481, 9.539], [7.807, 6.831, 6.36], [7.046, 7.822, 4.073], [5.111, 3.963, 1.741], [2.142, 7.841, 3.823], [1.809, 2.461, 4.047], [10.164, 1.383, 1.888], [6.711, 9.401, 1.856], [8.275, 7.017, 0.812], [9.608, 0.336, 8.641], [8.037, 2.385, 8.528], [1.666, 4.336, 10.106], [5.501, 6.904, 2.134], [5.019, 1.123, 1.786], [2.962, 7.227, 0.766], [2.293, 6.762, 8.655], [5.989, 2.356, 4.138], [4.862, 8.978, 3.981], [7.322, 1.88, 1.831], [10.282, 2.606, 7.675], [8.9, 3.819, 0.421], [2.456, 2.068, 1.3], [10.042, 6.626, 2.634], [2.742, 7.411, 6.376], [6.071, 7.5, 10.171], [7.716, 0.213, 4.17], [8.385, 8.409, 8.669]], "O": [[5.862, 1.974, 7.031], [8.684, 2.925, 3.572], [8.751, 9.864, 0.378], [1.103, 4.056, 6.207], [4.14, 0.261, 7.654], [9.106, 4.413, 6.478], [0.014, 7.216, 7.296], [10.269, 0.713, 5.063], [4.729, 5.858, 7.452], [4.587, 8.336, 8.334], [6.233, 3.37, 9.578], [3.906, 2.916, 9.635], [4.448, 5.433, 10.074], [2.18, 5.25, 4.38]], "Si": [[1.496, 7.75, 7.521], [4.875, 3.926, 0.126], [2.81, 6.66, 4.849], [0.927, 0.001, 9.129], [2.515, 8.897, 0.817], [4.899, 5.19, 5.982], [2.295, 3.791, 5.1], [4.678, 6.773, 0.634], [1.864, 6.122, 10.155], [4.65, 9.845, 9.005], [7.744, 5.211, 6.851], [3.168, 9.294, 3.833], [1.477, 1.17, 5.092], [3.742, 7.067, 7.788], [1.193, 2.416, 2.402], [2.749, 0.062, 6.864], [0.556, 7.82, 3.199], [7.534, 1.803, 3.633], [6.52, 9.433, 3.58], [6.823, 7.754, 1.365], [9.116, 2.811, 1.9], [5.619, 2.59, 2.419], [7.904, 3.878, 9.426], [9.311, 9.927, 4.433], [5.559, 2.932, 5.711], [6.423, 1.882, 8.564], [0.15, 4.538, 0.612], [10.064, 10.113, 1.418], [7.623, 6.994, 9.535], [8.936, 7.926, 7.087], [5.415, 7.296, 3.779], [2.344, 2.769, 10.097], [6.442, 0.512, 1.008], [3.478, 0.706, 1.354]]}}, "run_times": ["melt and quench on the learned potential PET-MAD-S 1.6 (with VASP's single points, to correct its pressure), 5 runs (96 to 103 atoms): 5,996 to 6,581 s each on 4 vCPUs (AMD EPYC).", "r²SCAN+rVV10 relaxation in VASP, 6 runs (96 to 103 atoms): 166 to 483 s each on 16 vCPUs (AMD EPYC, Intel Xeon).", "r²SCAN response to a field in VASP, 4 runs (96 to 103 atoms): 646 to 1,127 s each on 16 vCPUs (AMD EPYC).", "r²SCAN+rVV10 force constants in VASP, 4 runs (96 to 103 atoms): 278 to 650 s each on 16 vCPUs (AMD EPYC, Intel Xeon).", "r²SCAN+rVV10 elastic constants in VASP, 6 runs (96 to 103 atoms): 389 to 716 s each on 16 vCPUs (AMD EPYC, Intel Xeon).", "HSE06 levels in VASP, 4 runs (96 to 103 atoms): 82 to 117 s each on 16 vCPUs (AMD EPYC).", "r²SCAN optical spectrum in VASP, 4 runs (96 to 103 atoms): 309 to 516 s each on 16 vCPUs (AMD EPYC, Intel Xeon).", "melt and quench on the learned potential PET-MAD-S 1.6 (101 atoms): 6,963 s on 4 vCPUs (AMD EPYC)."]}